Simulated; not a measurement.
{"formula": "ZrZnPN", "space_group": "R-3m", "property": "relaxed structure and formation energy", "method": {"name": "r²SCAN", "program": "dft", "known_error": "On compounds other than oxides and halides in our tests, it missed measured formation enthalpies by 0.06 eV per atom and volumes by 1.6% on average. Its competing phases and elements may have used any of our builds. Put on one zero, their energies agreed within 0.13 meV per atom in nine of ten, but about one magnetic run in fifty ended in another state."}, "notes": ["A learned potential took the relaxation's first steps, and DFT finished it. No distortion of lower symmetry was looked for, except any that an order of spins or orbitals brings, so the crystal may be unstable against one.", "The hull is built from a list of measured and predicted phases of these elements, in the same method. Most of those were relaxed by a learned potential and then loosely by DFT, which in a few left the potential's cell as it was.", "In our tests the cohesive energies of 22 transition metals missed by 0.4 eV per atom on average, and a compound carries its elements' errors in proportion.", "Our list of phases has no other structure of this formula, so none was compared."], "caution": "Some of these results are doubtful; see the notes after them.", "structure": {"cell": {"a": 3.751, "c": 29.814}, "sites": [["Zr", "6c", 0, 0, 0.1243], ["Zn", "6c", 0, 0, 0.3044], ["P", "6c", 0, 0, 0.3906], ["N", "6c", 0, 0, 0.1954]], "relaxed_in": "r²SCAN", "before_relaxation": {"source": "a calculated one from the Alexandria database", "space_group": "R-3m", "cell": {"a": 3.779, "c": 30.04}, "sites": [["Zr", "6c", 0, 0, 0.1244], ["Zn", "6c", 0, 0, 0.3045], ["P", "6c", 0, 0, 0.3911], ["N", "6c", 0, 0, 0.1957]]}}, "values": {"formation_energy_eV_per_atom": -1.099, "energy_above_hull_meV_per_atom": 25, "cohesive_energy_eV_per_atom": 4.93, "band_gap_eV": 0.19, "gap_is_direct": false, "least_direct_gap_eV": 1.25, "density_g_per_cm3": 5.53, "volume_Å3_per_atom": 15.13, "magnetic_order": "none", "dimensions_of_bonding": 3, "is_polar": false, "nearest_neighbours_Å": {"Zr–N": 2.12, "Zn–P": 2.32}, "neighbours": {"Zr": "4 N (1 at 2.12 and 3 at 2.20 Å), 3 P at 2.95 Å, 9 Zr (3 at 3.33 and 6 at 3.75 Å) and 3 Zn at 3.57 Å", "Zn": "4 P (3 at 2.32 and 1 at 2.57 Å) and 3 Zn at 2.77 Å [ZnP₄ tetrahedron, uneven bonds]", "P": "4 Zn (3 at 2.32 and 1 at 2.57 Å) and 3 Zr at 2.95 Å", "N": "4 Zr (1 at 2.12 and 3 at 2.20 Å)"}, "lowest_mixture_of_other_formulas": [{"formula": "ZrN", "space_group": "P6_3/mmc", "share_of_atoms": 0.5, "formation_energy_eV_per_atom": -1.953, "structure_is_from": "our own calculations"}, {"formula": "Zn3P2", "space_group": "P4_2/nmc", "share_of_atoms": 0.312, "formation_energy_eV_per_atom": -0.277, "structure_is_from": "the Materials Project"}, {"formula": "ZnP2", "space_group": "P4_32_12", "share_of_atoms": 0.188, "formation_energy_eV_per_atom": -0.331, "structure_is_from": "the Materials Project"}], "energy_above_that_mixture_meV_per_atom": 25}, "notes_on_the_results": {"notes": ["With a gap as narrow as this crystal's, r²SCAN can put the wrong valley lowest, as it does in Ge.", "Through its 3 P and 4 N, Zr shares edges with 9 Zr and 3 Zn, and corners with 6 Zn. Through its 4 P, Zn shares edges with 3 Zr and 3 Zn, and corners with 6 Zr and 6 Zn (Zn–P–Zn 108°).", "The formation energy is relative to ω-Zr (lower in r²SCAN than its usual form), hcp Zn, black P (measured enthalpies usually start from red P or else from white P, which lies higher) and N₂ molecules.", "The ZrN in the mixture lies 16 meV per atom below a measured form, which is in space group Fm-3m (COD 1538058).", "No moments survive from a start with parallel spins.", "The band gap is indirect, from the zone-boundary point k = (0, 0, 1.5) to a point near k = (0.32, 0.32, 0). The least direct gap lies at the zone-boundary point k = (0, 0, 1.5). Here k is in the reciprocal axes of the conventional cell.", "In r²SCAN, a gap as narrow as this crystal's is often half the real one, or less."]}, "run_times": {"relaxation_and_ground_state": ["The learned potential PET-MAD, first guess at the structure, which DFT may not use (8 atoms): 12 s on 4 vCPUs (AMD EPYC).", "r²SCAN single point, 3 runs (8 atoms): from 8 s (100 k-points, spin-polarised) to 9 s (432 k-points) on 4 vCPUs (Intel Xeon), summing to 26 s.", "r²SCAN relaxation (8 atoms, 169 k-points, 6 steps): 11 s on 4 vCPUs (Intel Xeon).", "r²SCAN single point with band energies, 2 runs (8 atoms, 242 k-points): 9 s (bands at 11 k-points) and 18 s (bands at 113 k-points) on 4 vCPUs (Intel Xeon).", "Together these used 5.1 vCPU-minutes."]}}